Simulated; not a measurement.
{"formula": "ScPtSb", "space_group": "F-43m", "property": "point defect", "of": {"defect": "Sc vacancy"}, "method": {"name": "HSE06 supercell at one k-point, with the atoms held where r²SCAN left them after a search in PBEsol, and corrected for its size", "program": "VASP 6.6.1, with our DFT code for the band gap and the permittivities, and pydefect 0.10.1 for the correction", "known_error": "This sort of defect wasn't checked systematically, but donors' levels deeper than 0.1 eV were 0.3 eV from measured ones on average, and anion vacancies' 0.5 eV."}, "notes": ["Each charge's spin was chosen in PBEsol, at a k-point that splits degenerate levels, so a higher one may be the true one.", "The remaining notes are on the crystal's structure and ground state.", "With spin–orbit coupling a gap in r²SCAN is usually too narrow, so it needn't be nearer the real one than the gap without."], "caution": "Some of these results are doubtful; see the notes after them.", "values": {"host_band_gap_eV": 0.94, "further_charges_may_be_stable": true}, "structure": {"cell": {"a": 6.352}, "sites": [["Sc", "4a", 0, 0, 0], ["Pt", "4c", 0.25, 0.25, 0.25], ["Sb", "4b", 0.5, 0.5, 0.5]], "relaxed_in": "r²SCAN", "starting_structure": "a calculated one from the Materials Project"}, "ground_state": {"method": "r²SCAN", "program": "our DFT code", "energy_above_hull_meV_per_atom": 0, "magnetic_order": "none"}, "notes_on_the_results": {"notes": ["Charges from +3 to −3 were calculated, in a supercell of 48 atoms whose images lie 11.0 Å apart. There, at one mean-value k-point, away from Γ, VASP relaxed 17 defect structures with PBEsol, and then, with r²SCAN, the best at each charge that the defect held. A relaxation stops, often at its first step in the second functional, once it is predicted to gain under 4 meV more in the first or 8 meV in the second, and that gain is counted. One that runs out of steps may have up to 50 meV left. The size correction (after Kumagai and Oba) uses a static permittivity of 18.7.", "VASP then ran HSE06 on four of the defect's structures and on the perfect cell, with the atoms held. Those are the states that were stable in r²SCAN or might become so, and the hybrid hasn't tested any other charge. The valence-band top is the perfect cell's highest level, moved by r²SCAN's step from its k-point to the true top, and the gap of 0.9 eV is HSE06's by our DFT code. These values leave out spin–orbit coupling, which narrows the ground state's gap by 0.16 eV.", "A carrier is widely spread in the hybrid. In so small a cell its exchange with itself and the size correction then make its level too deep, so that isn't settled. In our tests such acceptors came out 0.15 to 0.35 eV deeper than measured.", "As the Fermi level rises through the gap, the defect's charge goes from 0 to −1, then −2, then −3. (0/−1) isn't settled: at a charge of 0, a further hole may well be held like the one before it, but this method can't show by how much. (−1/−2) isn't settled, and came out 0.07 eV above the valence-band top and 0.87 eV below the conduction-band bottom. (−2/−3) isn't settled, and came out 0.19 eV above the valence-band top and 0.75 eV below the conduction-band bottom. It isn't known whether the defect can turn positive.", "Counting from the valence-band top, the study from r²SCAN's energies, in the same gap, has (0/−1) not settled; (−1/−3) not settled. Not all of that study's levels are settled.", "At a charge of −1, with two unpaired electrons, its 4 nearest Pt (at first 2.75 Å away) move about 0.1 Å outwards, and its 6 nearest Sb (at first 3.18 Å away) move about 0.1 Å inwards. At a charge of −2, with one unpaired electron, its 4 nearest Pt (at first 2.75 Å away) move about 0.1 Å outwards, and its 6 nearest Sb (at first 3.18 Å away) move about 0.1 Å inwards. At a charge of −3, its 4 nearest Pt (at first 2.75 Å away) move about 0.15 Å outwards, and its 6 nearest Sb (at first 3.18 Å away) move about 0.1 Å inwards.", "At a charge of −1 and −2 a carrier has a wide orbital, which in so small a cell gains up to 0.13 eV too much by exchange with itself, so it may be bound that much less.", "These further numbers aren't settled. By HSE06's own states, at 0, −1, −2 and −3, (0/−1) lies 0.10 eV inside the valence band. The energy of so spread a hole depends on the cell. At its one k-point, the perfect crystal's highest filled level lies 0.48 eV below the valence-band top, and the hole gains up to 0.13 eV by exchange with itself.", "The remaining notes are on the crystal's structure and ground state.", "Without spin–orbit coupling, a narrow gap in r²SCAN of a compound of Sb, Te, Hg or Tl can be too wide as well as too narrow."]}, "run_times": {"this_property": ["Our DFT code, r²SCAN single point (3 atoms, 5×5×5 k-mesh): 4 s on 4 vCPUs (Intel Xeon).", "Our DFT code, HSE06 single point (3 atoms, 6×6×6 k-mesh): 6 s on 16 vCPUs (AMD EPYC).", "Our DFT code, r²SCAN single point with band energies (3 atoms, 7×7×7 k-mesh, bands at 4 k-points): 6 s on 4 vCPUs (AMD EPYC).", "Our DFT code, r²SCAN DFPT Γ-point phonons, permittivity and Born charges with their ground state (3 atoms, 7×7×7 k-mesh, further k-points of its own for the field's response): 21 s on 4 vCPUs (Intel Xeon).", "pydefect, finite-size charge corrections, 23 runs: 1 to 3 s each on 4 vCPUs, summing to 37 s.", "Its runs, timed or not, include those on the perfect crystal, and the semilocal search for the defect's structures."]}}